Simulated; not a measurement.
{"property": "binding energies and charge levels of a defect pair", "host": "zinc-blende ZnSe", "formula": "ZnSe", "space_group": "F-43m", "defect": "a vacancy of Zn next to an interstitial H", "symbol": "v_Zn–H_i", "method": "The defects' values and the gaps are calculated by DFT, and not measured. The main ones are the hybrid HSE06's, with r²SCAN's beside them where those were obtained. The program is the DFT code, a plane-wave PAW code, at 420 eV, with one mean-value k-point in each supercell. In every functional the cell is held at r²SCAN's lattice, and the host's sites and the distances between them are r²SCAN's. At each charge r²SCAN relaxed many starts in the small cell (sites, bonds made or broken, spins and random moves), and the best of those in the main cell. HSE06 then relaxed the best few at the charges that might be stable, with further starts where a carrier might settle on one atom. Charged cells have Kumagai and Oba's correction (Phys. Rev. B 89, 195205), by our own code, with the static permittivity. Band edges are the perfect crystal's in the same functional, a hybrid's from a coarse mesh plus r²SCAN's change to a fine one, and they aren't shifted to the measured gap. As a check of the size, r²SCAN's lowest structures were relaxed again in the large cell. There is no spin–orbit coupling, dispersion term or vibrational energy. Each run's spin is collinear and fixed. Open shells with no net spin were tried only on dangling bonds in a covalent crystal, or where some moments had turned over by themselves. Holes on separate anions were mostly tried only with parallel spins, so their net spin is undecided.", "known_error": "Against 60 measured levels of pairs, most of them in Si and none a deep one in an oxide, this method's HSE06 missed by 0.09 eV on average and by at most 0.42, so close levels or spins may be in the wrong order, and 14 of the 60 came out metastable or at or beyond a band's edge. Against 18 measured binding energies HSE06 missed by 0.21 eV on average and by at most 0.74, nearly always binding too strongly. Other functionals' values weren't checked against measurements. Levels in wide-gap oxides and nitrides are probably less sure, since they move with the share of exact exchange. The large cell moved about 95% of r²SCAN's levels and bindings by 0.09 eV or less, though it tends to move a layered host's further. Searching 61 defects again, with three times the random moves, found a lower state in HSE06 for 5 of them, by 0.2 to 0.5 eV, and at 7 of 183 stable charges.", "definitions": "The two parts are nearest neighbours of their kinds of site, and an interstitial lies beside its partner or on an atom beside it. A binding energy is the separate parts' energy less the pair's, so it's positive where they attract. At a fixed charge the parts share it in the cheapest way that their counted states allow, which may leave a hole (h⁺) or an electron (e⁻) to the crystal. At a given Fermi level each has its own stable charge, and electrons come and go at that level. A neutral defect is the lowest of its neutral state and its charged ones with their carriers given to the crystal, at the band's edge or self-trapped. Each charge has the lowest sites, shape and spin that were found for it, so a level may join states on unlike sites. Levels are thermodynamic. Stable charges, structures and unlabelled values are HSE06's. A level at or just beyond an edge is of a localised state, and may lie inside the real gap, above all where HSE06's is too narrow. Another functional's values are for the same charges, from its own valence band, and may lie outside its own gap. They're left out where no such state was obtained in it, or its lowest isn't counted. A state isn't counted if a carrier has over 30% of its weight spread on the far half of the atoms, so shallow, hydrogen-like levels are missing, and such a donor or acceptor shows as charged across the gap. Nor is one in which the host breaks down at an extreme charge, by joining its anions with more holes than the parts bring or by further atoms leaving their sites, though most that have a milder charge's shape do count, as do most pairs with v_O at +2. Such states weren't searched in full. A state's energy is its cell's less the perfect cell's, with its electrons exchanged at the valence band's top and no reservoir for its atoms. Its nearest atoms are in Å from its middle. An atom's moment is the spin in its share of the cell, which can be a neighbour's dangling bond's. A small v is a vacancy.", "notes_with_values_in_HSE06_unless_they_name_another_method": ["Some of these results are doubtful; see the notes after them."], "band_gap_eV": {"HSE06": 2.42, "r2SCAN": 1.87}, "binding_energies": {"at_fixed_charge": [{"reaction": "v_Zn(0) + H_i(+1) → v_Zn–H_i(+1)", "binding_eV": {"HSE06": 1.19, "r2SCAN": 0.84, "r2SCAN_in_the_large_cell": 0.87}}, {"reaction": "v_Zn(-2) + H_i(+1) → v_Zn–H_i(-1)", "binding_eV": {"HSE06": 1.88, "r2SCAN": 1.79, "r2SCAN_in_the_large_cell": 1.79}}], "by_fermi_level_in_HSE06": [{"fermi_level": "the valence band's top", "reaction": "v_Zn(+1) + H_i(+1) + e⁻ → v_Zn–H_i(+1)", "doubt": "Undecided, since in HSE06 it would move by -0.5 eV with the rearranged states that aren't counted.", "binding_eV": {"HSE06": 1.13}}, {"fermi_level": "mid-gap", "reaction": "v_Zn(-2) + H_i(+1) → v_Zn–H_i(-1)", "binding_eV": {"HSE06": 1.88}}, {"fermi_level": "the conduction band's bottom", "reaction": "v_Zn(-2) + H_i(-1) → v_Zn–H_i(-1) + 2 e⁻", "binding_eV": {"HSE06": 0.48}}], "between_neutral_defects_in_HSE06": {"binding_eV": {"HSE06": 3.11}, "with_their_carriers_in_the_crystal": []}}, "stable_charges_in_HSE06": [1, -1], "charge_transition_levels": [{"transition": "(+1/-1)", "above_valence_band_eV": {"HSE06": 0.29, "r2SCAN": -0.14, "r2SCAN_in_the_large_cell": -0.14}, "below_conduction_band_in_HSE06_eV": 2.13}], "levels_of_metastable_charges_between": [{"transition": "(+1/0)", "above_valence_band_eV": {"HSE06": 0.31}, "below_conduction_band_in_HSE06_eV": 2.11}, {"transition": "(0/-1)", "above_valence_band_eV": {"HSE06": 0.27}, "below_conduction_band_in_HSE06_eV": 2.15}], "parts_alone": {"v_Zn": {"stable_charges_in_HSE06": [1, 0, -1, -2], "charge_transition_levels": [{"transition": "(+1/0)", "above_valence_band_eV": {"HSE06": 0.05, "r2SCAN": -0.33}, "below_conduction_band_in_HSE06_eV": 2.36}, {"transition": "(0/-1)", "above_valence_band_eV": {"HSE06": 0.6, "r2SCAN": 0.21, "r2SCAN_in_the_large_cell": 0.19}, "below_conduction_band_in_HSE06_eV": 1.82}, {"transition": "(-1/-2)", "above_valence_band_eV": {"HSE06": 0.67, "r2SCAN": 0.47, "r2SCAN_in_the_large_cell": 0.45}, "below_conduction_band_in_HSE06_eV": 1.75}]}, "H_i": {"stable_charges_in_HSE06": [1, -1], "charge_transition_levels": [{"transition": "(+1/-1)", "above_valence_band_eV": {"HSE06": 1.71, "r2SCAN": 1.3, "r2SCAN_in_the_large_cell": 1.31}, "below_conduction_band_in_HSE06_eV": 0.7}], "levels_of_metastable_charges_between": [{"transition": "(+1/0)", "above_valence_band_eV": {"HSE06": 2.23, "r2SCAN": 1.77, "r2SCAN_in_the_large_cell": 1.77}, "below_conduction_band_in_HSE06_eV": 0.19}, {"transition": "(0/-1)", "above_valence_band_eV": {"HSE06": 1.2, "r2SCAN": 0.84, "r2SCAN_in_the_large_cell": 0.84}, "below_conduction_band_in_HSE06_eV": 1.22}]}}, "states": [{"method": "HSE06", "charge": 1, "stable_for_fermi_levels_eV": [0.0, 0.29], "net_spin_μB": 0, "structure": "One H lies between the sites, with 1 Se at 1.47 Å. A 4-fold site of Zn is empty, 1.24 Å from the H. Of the host's other atoms, these have drawn together: Se–Se from 4.01 to 2.40 Å. Of the host's other atoms, these have drawn apart: Zn–Se from 2.45 to 3.68 Å and Zn–Se from 2.45 to 3.70 Å.", "energy_eV": {"HSE06": 3306.036}, "of_which_Kumagai_Oba_correction_eV": 0.072, "nearest_atoms": ["H -0.42 0.32 -0.32", "Se -1.17 1.22 -1.22", "Se 1.94 0.54 1.15", "Se 1.95 -1.16 -0.55", "Se -0.95 -1.64 1.63", "Zn -2.55 2.54 0.39", "Zn -2.55 -0.39 -2.55", "Zn 0.49 2.56 -2.56"], "next_state_found": {"method": "HSE06", "higher_by_eV": {"HSE06": 0.39}, "net_spin_μB": 2, "structure": "One H lies between the sites, with 1 Se at 1.47 Å. A 4-fold site of Zn is empty, 1.20 Å from the H. Its largest moments, in μB, are 0.54 on Se, 0.31 on Se and 0.30 on Se."}}, {"method": "HSE06", "charge": 0, "stable_for_fermi_levels_eV": null, "net_spin_μB": 1, "structure": "One H lies between the sites, with 1 Se at 1.47 Å. A 4-fold site of Zn is empty, 1.18 Å from the H. Its largest moments, in μB, are 0.50 on Se.", "energy_eV": {"HSE06": 3306.342}, "of_which_Kumagai_Oba_correction_eV": 0}, {"method": "HSE06", "charge": -1, "stable_for_fermi_levels_eV": [0.29, 2.42], "net_spin_μB": 0, "structure": "One H lies between the sites, with 1 Se at 1.48 Å. A 4-fold site of Zn is empty, 1.16 Å from the H.", "energy_eV": {"HSE06": 3306.611}, "of_which_Kumagai_Oba_correction_eV": 0.167, "nearest_atoms": ["H 0.33 0.33 0.34", "Se 1.19 1.19 1.18", "Se 1.00 -1.65 -1.65", "Se -1.64 -1.65 1.00", "Se -1.65 1.01 -1.65", "Zn -0.43 2.54 2.54", "Zn 2.55 -0.42 2.54", "Zn 2.54 2.54 -0.44"]}], "search": {"charges_tried": [-3, -2, -1, 0, 1, 2, 3], "r2SCAN_relaxations_in_the_small_cell": 407, "r2SCAN_relaxations_in_the_main_cell": 27, "HSE06_relaxations": 8}, "host_crystal": {"lattice": "relaxed in r²SCAN", "primitive_cell_Å": ["2.8330 -2.8330 0.0000", "-2.8330 0.0000 -2.8330", "2.8330 2.8330 0.0000"], "atoms_Å": ["Zn 0.0000 0.0000 0.0000", "Se 1.4165 -1.4165 -1.4165"], "static_permittivity_in_r2SCAN_xx_yy_zz": [9.5, 9.5, 9.5], "supercells": {"small": {"atoms": 64, "nearest_image_Å": 11.3}, "main": {"atoms": 216, "nearest_image_Å": 17.0, "matrix": [[-3, 0, 3], [-3, 0, -3], [-3, -6, -3]], "k_point": [0.23, -0.23, -0.25]}, "large": {"atoms": 440, "nearest_image_Å": 23.7}}}, "notes_on_the_results": {"notes_with_values_in_HSE06_unless_they_name_another_method": ["v_Zn–H_i(+1) has more bonds between the host's anions than at -1, so its further holes may be held by the rearranged host as much as by the defect.", "v_Zn(+1) has more bonds between the host's anions than at -2, so its further holes may be held by the rearranged host as much as by the defect.", "v_Zn(+2) has a state in which atoms of the host have joined or left their sites to take the further holes, which isn't counted. It would lie under the less positive charges for a Fermi level below 0.29 eV."]}, "run_times": ["search of many r²SCAN relaxations, four at a time, in the small cell, 12 runs (63 to 65 atoms): 820 to 2,811 s each on 16 vCPUs (AMD EPYC).", "r²SCAN relaxation, in the main cell: 73 s on 32 vCPUs (AMD EPYC).", "r²SCAN relaxation, in the main cell, 27 runs: 6 to 20 s each on one H100.", "HSE06 band edges, in the primitive cell (2 atoms): 11 s on 32 vCPUs (AMD EPYC).", "r²SCAN band edges, in the primitive cell, 2 runs (2 atoms): 5 to 31 s each on 32 vCPUs (AMD EPYC).", "HSE06 relaxation, in the main cell, 9 runs: 16 to 73 s each on one H100.", "r²SCAN relaxation, in the large cell, 4 runs: 13 to 43 s each on one H100."]}